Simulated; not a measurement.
{"film": "amorphous In₂O₃", "defect": "one added H", "method": "Plane-wave PAW DFT in VASP 6.6.1, with the potentials In_d, Ga_d_GW, Zn, O and H, at 450 eV, in a periodic amorphous cell of about 72 metal atoms, made self-consistent at the one k-point (¼, ¼, ¼). Each run begins with a rough one in PBEsol, which in a charged cell gives a BRMIX warning, as it starts from neutral atoms. Every run is a single point at a structure that r²SCAN relaxed in our DFT code, in a cell that a learned potential had quenched. A defect's structure is a minimum from a search about one site. It needn't be the lowest there, nor its charge the stable one. The cell has one defect for about 100 O, and a uniform background cancels any charge. Its O are matched to the perfect film's by the least movement, which also names any vacant site, and a distance from the defect is from the nearest of that site and its H. r²SCAN and LAK are meta-GGAs, and HSE06 is a screened hybrid. A quadrupole coupling, as NMR sees it, is C_Q = eQV_zz/h, where V_zz is the largest principal value in size of the electric field gradient at the nucleus, with the atoms at rest and no spin. η is that tensor's asymmetry, from 0 to 1, and near 1 the sign of C_Q means little. Q is 2.85783 for ²H, −25.58 for ¹⁷O, 772 for ¹¹⁵In, 107 for ⁷¹Ga and 122 for ⁶⁷Zn, in mb (Pyykkö, Mol. Phys. 116, 1328, 2018), the last good to 8%. The cores are frozen, so their polarisation is left out. The atoms described are any H, any hydroxyl's O, the nearest metal to any H on metal and, where electrons are trapped, the nearby metal or pair of metals whose spheres gain most s electrons in r²SCAN. Beside an H, those must also match the metals that hold the electrons in our DFT code. If that leaves no O or no metal, the most changed one is added, which is that within 4 Å whose 1s level the defect moves most, up or down. In, Ga and Zn count as bonded to O within 2.65, 2.35 and 2.5 Å, and to H within 2.45, 2.2 and 2.25, and H to O within 1.3.", "film's_making": "The film is modelled by 7 cubic, periodic and stoichiometric cells of 180 atoms, with no surface and no hydrogen of their own. A learned potential cooled each from a melt, at 30 K/ps from 1,900 to 700 K, at no pressure. Most compositions were cooled more slowly, but those like this one then tend to crystallise. 5 more of this film's cells were dropped for beginning to crystallise. r²SCAN relaxed the cells to zero pressure, though a cube keeps a shear stress of about 1 GPa, and aged them: it put a vacancy (neutral, and +2) or a proton at each O, or a hydride beside each metal atom, relaxed, undid that and relaxed again, and kept any form that was over 0.04 eV lower with no O–O or metal–metal bond. A wider search can still find lower ones. A sputtered or ALD film isn't made so, and its structure may differ.", "known_errors": "Against PySCF's r²SCAN with all electrons in 11 small molecules, the gradients at In, Ga and Zn were on average 10 to 12% too small with the usual potentials, and 2 to 4% with semicore ones, which free the next s and p shells. With either they were about 4% too small at O, and 3% too large at H. In four cells of amorphous InGaZnO₄, semicore potentials raised In's by 10%, Ga's by 9% and Zn's by 4%. No value here is corrected for that. In five defects' cells with the usual potentials, a cutoff of 600 eV or four k-points moved an element's in r²SCAN by under 1% on average. No larger cell was tried, and no second code has repeated a film.", "lab_check": "Against seven measured couplings of Zn, Ga and O in crystalline oxides and hydroxides, r²SCAN's median miss was 20%, which misses our bar of 15%, LAK's 20% and HSE06's 18%. r²SCAN's were 20 to 26% too small at three Ga, 43% at the one Zn, and up to 17% too large at three O. With semicore potentials, which we tried afterwards, its median miss was 18%. We found none at In or H, or in a film.", "series": "Quadrupole couplings: added H atoms in amorphous In₂O₃", "cell": {"name": "cell 2, site 78, from a later search", "atoms_with_no_defect": "In72 O108", "side_Å": 13.55, "film's_density_g/cm³": 6.77}, "charge": "+1", "hydrogen_is": "a hydroxyl", "atoms_within_4_Å_of_the_defect_or_described_below,_by_their_numbers_in_this_cell,_xyz_in_Å": "H 180: 0.00 0.00 0.00; O 78: -0.80 0.41 0.38; O 131: 1.42 -0.98 0.71; In 23: 0.16 -0.51 2.36; O 148: -0.82 -1.83 -1.58; In 69: -2.35 -0.73 -0.74; O 94: 0.14 1.15 -2.38; In 28: -1.04 2.31 -0.89; In 35: 2.85 0.01 -0.50; In 68: 0.94 -2.80 -0.52; O 153: 1.95 -1.31 -1.91; O 167: 0.73 3.05 -0.08; In 44: 0.18 -0.85 -3.12; O 117: -2.44 0.95 -1.97; In 64: 1.28 2.59 1.86; O 75: -1.52 0.59 3.23; O 106: 1.27 1.07 3.29; O 171: -2.60 2.65 0.46; O 103: -3.16 -1.84 0.79; O 169: -1.15 -2.07 2.93; O 124: 3.26 1.72 1.01", "about_this_form": ["The perfect film here is a lower form of the cell, to which the search for this defect led."], "nuclei": [{"nucleus": "²H of atom 180", "is": "a hydroxyl's H", "neighbours_(and_how_many_O_each_metal_has)": "nearest O at 0.980 and 1.86 Å; its O has In at 2.22 Å (5 O), In at 2.30 Å (6 O), In at 2.38 Å (6 O)", "C_Q_MHz": {"r²SCAN": 0.251, "LAK": 0.25, "HSE06": 0.253}, "η": {"r²SCAN": 0.01, "LAK": 0.01, "HSE06": 0.01}}, {"nucleus": "¹⁷O of atom 78", "is": "a hydroxyl's O", "neighbours_(and_how_many_O_each_metal_has)": "In at 2.22 Å (5 O), In at 2.30 Å (6 O), In at 2.38 Å (6 O); H at 0.980 Å", "from_the_defect_Å": 0.98, "in_the_perfect_film": "In at 2.10 Å (5 O), In at 2.16 Å (6 O), In at 2.19 Å (6 O)", "moved_from_there_Å": 0.23, "in_the_perfect_film_in_r²SCAN": {"C_Q_MHz": 5.09, "η": 0.31}, "C_Q_MHz": {"r²SCAN": -4.73, "LAK": -5.12, "HSE06": -4.7}, "η": {"r²SCAN": 0.17, "LAK": 0.14, "HSE06": 0.18}}, {"nucleus": "¹¹⁵In of atom 23", "is": "the most changed metal within 4 Å", "neighbours": "O at 2.12, 2.12, 2.14, 2.20, 2.25 and 2.38 Å; nearest metal In at 3.32 Å", "from_the_defect_Å": 2.42, "in_the_perfect_film": "O at 2.14, 2.15, 2.16, 2.16, 2.25 and 2.38 Å; nearest metal In at 3.28 Å", "moved_from_there_Å": 0.15, "in_the_perfect_film_in_r²SCAN": {"C_Q_MHz": -75, "η": 0.49}, "C_Q_MHz": {"r²SCAN": 173, "LAK": 174, "HSE06": 181}, "η": {"r²SCAN": 0.54, "LAK": 0.53, "HSE06": 0.54}}], "other_atoms_within_4_Å": {"columns": "the atom (and its neighbours), its distance from the defect in Å, C_Q in MHz in the perfect film in r²SCAN, the same here in r²SCAN, LAK and HSE06, and η here in r²SCAN", "rows": ["O 131 (In3, was In4) 1.86 -3.99 4.40 4.11 4.66 0.92", "O 148 (In4) 2.55 -1.75 -1.62 -1.63 -1.63 0.48", "In 69 (5 O) 2.57 -181 -239 -238 -257 0.39", "O 94 (In4) 2.65 -2.04 -2.11 -1.98 -2.17 0.83", "In 28 (6 O) 2.68 159 185 185 193 0.49", "In 35 (5 O) 2.90 224 -207 -204 -221 0.95", "In 68 (6 O) 2.99 231 232 227 244 0.72", "O 153 (In4) 3.02 2.01 2.02 1.85 2.15 0.81", "O 167 (In3) 3.13 4.44 4.54 4.13 4.85 0.64", "In 44 (5 O) 3.24 192 198 195 209 0.69", "O 117 (In4) 3.28 3.25 3.24 2.96 3.47 0.72", "In 64 (5 O) 3.44 233 228 226 240 0.54", "O 75 (In4) 3.62 2.60 2.66 2.50 2.81 0.13", "O 106 (In4) 3.68 -3.63 -3.40 -3.20 -3.55 0.77", "O 171 (In3) 3.74 5.05 4.85 4.43 5.19 0.62", "O 103 (In4, was In3) 3.74 -3.71 -3.81 -3.56 -4.10 0.71", "O 169 (In4) 3.77 1.38 1.65 1.51 1.80 0.64", "O 124 (In4) 3.82 1.69 1.69 1.58 1.79 0.73"]}, "run_times": ["r²SCAN ground state, with core levels and field gradients, in VASP, 2 runs (180 to 181 atoms): 531 s each on 16 vCPUs (Intel Xeon).", "LAK ground state, with core levels and field gradients, in VASP (181 atoms): 598 s on 16 vCPUs (Intel Xeon).", "HSE06 ground state, with core levels and field gradients, in VASP (181 atoms): 2,984 s on 16 vCPUs (AMD EPYC)."]}